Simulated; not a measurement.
{"formula": "Ba2TiSnO6", "space_group": "Fm-3m", "property": "refractive index and optical absorption", "method": {"name": "r²SCAN by independent particles, moved to HSE06's gap, without excitons, local fields, phonons or spin–orbit coupling", "program": "dft", "known_error": "In our tests on 54 crystals with direct gaps over 1.2 eV, it missed the refractive index measured below the gap by 3% on average, while Abbe numbers were about a quarter too high, and absorption near the edge was often only half the measured."}, "notes": ["The onsets share the error of HSE06's gap. In our tests on 35 oxides of early transition metals to which it gave over 4 eV, HSE06's gap was always wider than the measured one, mostly an edge of absorption, by 1.0 eV on average.", "The remaining notes are on the crystal's structure and ground state.", "In a wide-gap oxide of Ti, V, Nb, Ta, Mo or W, the gap in r²SCAN is typically 0 to 15% below the measured edge of absorption, by our tests."], "structure": {"cell": {"a": 8.124}, "sites": [["Ba", "8c", 0.25, 0.25, 0.25], ["Ti", "4a", 0, 0, 0], ["Sn", "4b", 0.5, 0.5, 0.5], ["O", "24e", 0.2441, 0, 0]], "relaxed_in": "r²SCAN", "starting_structure": "a calculated one from the Alexandria database"}, "values": {"refractive_index_at_long_wavelengths": 2.11, "electronic_permittivity": 4.47, "refractive_index_at_589_nm": 2.17, "abbe_number": 27, "onset_of_direct_absorption_at_1_per_μm_eV": 4.59, "onset_above_band_gap_eV": 0.11, "onset_of_direct_absorption_at_10_per_μm_eV": 4.89, "direct_absorption_at_589_nm_per_μm": 0, "efficiency_of_an_ideal_solar_cell_0.5_μm_thick_by_direct_absorption_percent": 0.0}, "ground_state": {"method": "r²SCAN", "program": "dft", "energy_above_hull_meV_per_atom": 0, "magnetic_order": "none"}, "notes_on_the_results": {"notes": ["Every transition is moved up by 1.07 eV, which makes the least direct gap 4.54 eV, as in HSE06. The band gap in HSE06 is 4.48 eV, and without phonons nothing is absorbed between the two.", "The transition across r²SCAN's least direct gap, at X, is forbidden or nearly so: its Kane energy 2|p|²/m is under 0.01 eV. The first transition at that point whose mean Kane energy is 1 eV or more lies 0.89 eV higher.", "Up to 12 eV, the mean ε₂, smoothed, has peaks of 4.1 at 5.1 eV, 6.6 at 5.7 eV, 5.4 at 9.6 eV and 4.9 at 11.0 eV."]}, "run_times": {"this_property": ["HSE06 single point (10 atoms, 4×4×4 k-mesh): 8 s on 16 vCPUs (AMD EPYC).", "r²SCAN single point with independent-particle optics, 2 runs (10 atoms, 5×5×5 k-mesh): 7 s (1 k-point for the optics, 32 empty bands) and 93 s (45 empty bands) on 4 vCPUs (AMD EPYC).", "Together these used 8.8 vCPU-minutes."]}}